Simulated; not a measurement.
{"formula": "NaAgRuF6", "space_group": "P-31c", "property": "Mössbauer parameters", "of": {"nucleus": "99Ru"}, "method": {"name": "r²SCAN", "program": "dft", "known_error": "In our tests its isomer shifts missed 11 measured ones by 0.06 mm/s on average, of a range of 1.9."}, "notes": ["The parameters are for atoms at rest. Velocities are for the γ ray of 89.4 keV. The coupling is eQVzz, for the excited level's tabulated quadrupole moment Q of +231 mb (Stone, IAEA, INDC(NDS)-0833, 2021).", "The hyperfine field rests on the calculated magnetic order, leaves out its orbital and dipolar parts, which can be as large, and isn't given as a value. In our tests on two oxides, with parallel spins, it was 0.9 and 2.9 times the measured one.", "The isomer shift is against Ru metal, from the density at the nucleus by a straight line that is fitted to the measured shifts of 11 sites. Four of those are complex ions, which we calculated in salts of our own choice. We haven't compared this nucleus's calculated couplings with measured ones.", "The gradients are those of the magnetic state, whose order, uneven filling of the orbitals or slight distortion can give a site a gradient or an asymmetry that the structure's symmetry forbids.", "The gradient at Ru depends on how its open d shell is filled, which spin–orbit coupling, left out here, can change. In our tests on four salts of Fe with nearly degenerate d orbitals, the splittings were mostly 1.6 to 3 times too large.", "The remaining notes are on the crystal's structure and ground state.", "r²SCAN can choose the wrong magnetic order, or give one to a crystal that really has none."], "caution": "The crystal's structure or ground state is in some doubt; see the notes after the results.", "structure": {"cell": {"a": 5.648, "c": 9.503}, "sites": [["Na", "2c", "1/3", "2/3", 0.25], ["Ag", "2b", 0, 0, 0], ["Ru", "2d", "2/3", "1/3", 0.25], ["F", "12i", 0.0473, 0.3865, 0.6358]], "relaxed_in": "r²SCAN", "starting_structure": "a calculated one from the Alexandria database"}, "values": {"sites": {"Ru": {"isomer_shift_mm_per_s": -0.37, "quadrupole_coupling_mm_per_s": 1.9, "Vzz_1e21_V_per_m2": 24.6, "asymmetry": 0.11, "Vzz_axis": "at 44° to its shortest bond (to F)", "contact_hyperfine_field_T": null}}}, "ground_state": {"method": "r²SCAN", "program": "dft", "energy_above_hull_meV_per_atom": 16, "magnetic_order": "ferromagnetic", "kind_of_order_is_decided_in_this_method": false}, "notes_on_the_results": {"notes": ["At Ru the calculation gives a contact hyperfine field of −41.0 T, counted as positive along the crystal's net spin moment.", "By Löwdin's projections, Ru's d orbitals hold 5.87 electrons, and dxy + dx²−y² − (dxz + dyz)/2 − dz² is +0.67, with z along the axis of Vzz. These counts move charge from anions to cations, so they compare only between sites with like neighbours, and to about 0.03 electron. A positive imbalance makes Vzz more positive, but uneven p orbitals, which aren't counted, often outweigh it.", "The remaining notes are on the crystal's structure and ground state.", "The magnetic order is undecided, since the lowest states are too close to rank with confidence.", "The gap depends on the order: in r²SCAN and on the same k-points, another state, with opposed spins and no net moment, has a gap that is 0.11 eV wider.", "A distortion to a lower symmetry strains the crystal by up to 0.9% and shifts atoms by up to 0.05 Å, which is averaged out in the structure that is given.", "Without a U, the gap in r²SCAN of a compound with moments on an open d shell can be several times too narrow.", "The ground state leaves out spin–orbit coupling, which is strong on Ru, and can change or remove the moments, and with them the order and any gap."]}, "run_times": {"this_property": ["r²SCAN single point with electric field gradients (18 atoms, 144 k-points, spin-polarised): 25 s on 16 vCPUs (Intel Xeon).", "r²SCAN single point (18 atoms, 144 k-points, spin-polarised): 31 s on 16 vCPUs (Intel Xeon).", "Together these used 15 vCPU-minutes."]}}